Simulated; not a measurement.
{"step": "Al–O + H₂ → Al–H + H–O", "site": "one of the stack's own Al–O bonds", "place": "0.1 Å into the amorphous Al₂O₃ from interface 2, amorphous Al₂O₃ over amorphous SiO₂", "stack": "amorphous Al₂O₃ on amorphous SiO₂", "model": "The clean cell has 235 atoms and is 11.0 × 11.0 Å in the plane. It repeats 11 Å of amorphous Al₂O₃ and 13 Å of amorphous SiO₂, with no vacuum. The periodic stack has 11 Å of amorphous Al₂O₃ and 13 Å of amorphous SiO₂, with two abrupt interfaces and no hydrogen. Both glasses were melted and quenched together, with walls to keep their cations from mixing, on the learned potential NEP89, and then annealed on the learned potential PET-MAD, while a restraint kept the layers from polarising along the normal. This one was chosen from 8 that r²SCAN relaxed, by their energies, gaps, built-in fields and odd coordinations. r²SCAN aged it by keeping whichever of 140 local disturbances lowered it, and relaxed its atoms and its period at a fixed area. It is one model of many possible local structures.", "method": "Plane-wave PAW DFT in our DFT code, with waves that fade out about a cutoff of 510 eV and end at 561, the one k-point (¼, ¼, ¼) and 0.01 eV of Gaussian smearing. A model of springs sketched routes for this step, with its possible partners and the sides from which they meet. PET-MAD and another learned potential followed those, and proposed 2 routes. The meta-GGA r²SCAN took a single point at each one's top, and relaxed the ends of each, with all atoms free in a fixed lattice. It ran a climbing-image nudged elastic band of five inner images on 1 of them. The screened hybrid HSE06 then relaxed that route's ends and band again. The values in the double range-separated hybrid HISS are single points on HSE06's structures. The values in r²SCAN+rVV10 and the GGA RPBE are single points on r²SCAN's structures. The periodic images of each stage's fitted dipole are removed by this study's own model of layered dielectrics. Every functional's start, top and end were solved with a search for lower electronic states. This is one step at one site of one model, and another mechanism can be lower. The energies have no vibrations, tunnelling or temperature.", "known_errors": "Against 10 measured activation energies of H₂'s reaction with dangling bonds and of the H's loss, with zero-point terms, HSE06 was 0.35 eV off on average (16% of their size). That missed our marks, but beat predicting no change between like cases. The others' mean misses were: HISS 0.36 eV (17%), r²SCAN 0.39 eV (18%). At the Si and Ge of a channel, its barriers counted from H₂ in the gas were on average 0.33 eV too low (21%), and its energies to free an H atom 0.48 eV too high (18%). Some of the measured barriers count from H₂ dissolved in the oxide, which could move that first error by 0.1 eV (6%) either way. Those are all in Si, SiGe, SiC or SiO₂, and no other material's, passivant's or step's energy was checked. In 162 cases drawn at random, a wider search from another seed found a top over 0.1 eV lower in r²SCAN for 11, by up to 1.05 eV (65% of its barrier). In 124 cases, VASP's r²SCAN barrier on the same structures differed by 0.01 eV on average (0.9%).", "notes": ["In HSE06 and r²SCAN the step between the relaxed ends differs from its name, as O84–Si163 also forms.", "In HSE06 the path passes a well of at least 0.60 eV, so it is more than one step, and only one of its tops was climbed.", "In r²SCAN the path passes a well of at least 0.72 eV, so it is more than one step, and only one of its tops was climbed."], "conventions": "The reaction energy is the end's less the start's. Each is this route's own local minimum, with the reactants or the products side by side, and their lowest form can lie well under it. Atoms keep their numbers in the clean stack, but for added ones and the site's own H, which follow those, and z runs across the layers. Each near atom is given in one periodic image, so a bond may cross the cell's edge. An IAO charge is an atom's charge in our DFT code's intrinsic atomic orbitals.", "bonds_in_HSE06": {"broken": ["Al37–O100", "Al37–O197", "H236–H237"], "formed": ["Al3–O74", "Al12–O68", "Al17–H236", "Al37–O190", "Al37–H236", "O84–Si163", "O197–H237"]}, "barrier_eV": {"HSE06": 1.76, "HISS": 2.06, "r²SCAN": 1.97, "r²SCAN+rVV10": 1.97, "RPBE": 1.55}, "reverse_barrier_eV": {"HSE06": 1.07, "HISS": 1.19, "r²SCAN": 1.1, "r²SCAN+rVV10": 1.08, "RPBE": 0.96}, "reaction_energy_eV": {"HSE06": 0.69, "HISS": 0.88, "r²SCAN": 0.87, "r²SCAN+rVV10": 0.89, "RPBE": 0.6}, "eV over the neutral site alone and H₂ in the gas": {"start": {"HSE06": 0.59, "HISS": 0.55, "r²SCAN": 0.5, "r²SCAN+rVV10": 0.38, "RPBE": 0.87}, "top": {"HSE06": 2.35, "HISS": 2.61, "r²SCAN": 2.48, "r²SCAN+rVV10": 2.36, "RPBE": 2.42}, "end": {"HSE06": 1.28, "HISS": 1.43, "r²SCAN": 1.37, "r²SCAN+rVV10": 1.28, "RPBE": 1.47}}, "agreement_of_the_functionals": {"spread_of_the_barrier": "0.51 eV, or 29% of HSE06's barrier", "all_give_the_reaction_energy_one_sign": true}, "paths": {"HSE06": {"distance_along_it_angstrom": [0.0, 2.26, 4.34, 6.76, 8.61, 11.37, 14.47], "uncorrected_energy_eV": [0.0, 0.74, 1.27, 0.67, 0.97, 1.78, 0.71], "lengths_angstrom": {"Al3–O74": [2.81, 2.06, 2.05, 2.06, 2.04, 2.0, 2.02], "Al12–O68": [2.64, 2.54, 2.5, 2.58, 2.67, 2.12, 2.14], "Al17–H236": [3.28, 2.87, 2.12, 1.73, 2.81, 1.64, 1.6], "Al37–O100": [1.85, 1.91, 1.96, 2.04, 2.06, 2.13, 2.71], "Al37–O190": [3.42, 2.25, 2.04, 1.97, 2.04, 1.98, 2.01], "Al37–O197": [2.08, 3.26, 3.43, 3.37, 3.23, 3.11, 3.37], "Al37–H236": [3.6, 4.01, 3.78, 3.75, 3.64, 2.17, 1.74], "O84–Si163": [2.85, 2.62, 2.54, 2.56, 2.72, 1.87, 1.86], "O197–H237": [2.29, 2.15, 1.0, 0.99, 0.99, 1.0, 1.01], "H236–H237": [0.74, 0.74, 1.43, 3.08, 3.21, 2.95, 4.26]}}, "r²SCAN": {"distance_along_it_angstrom": [0.0, 2.07, 4.34, 6.46, 8.48, 11.38, 14.29], "uncorrected_energy_eV": [0.0, 0.29, 1.41, 0.69, 1.0, 1.99, 0.89], "lengths_angstrom": {"Al3–O74": [2.86, 2.09, 2.06, 2.06, 2.07, 2.02, 2.03], "Al12–O68": [2.65, 2.59, 2.51, 2.62, 2.67, 2.12, 2.15], "Al17–H236": [3.29, 3.12, 2.03, 1.71, 2.83, 1.64, 1.6], "Al37–O100": [1.86, 1.91, 1.96, 2.05, 2.05, 2.1, 2.71], "Al37–O190": [3.43, 2.36, 2.04, 1.95, 2.05, 1.99, 2.01], "Al37–O197": [2.07, 3.21, 3.41, 3.46, 3.22, 3.1, 3.37], "Al37–H236": [3.59, 3.96, 3.75, 3.8, 3.66, 2.17, 1.74], "O84–Si163": [2.84, 2.68, 2.54, 2.57, 2.75, 1.88, 1.87], "O197–H237": [2.29, 2.21, 1.0, 0.99, 0.99, 1.01, 1.02], "H236–H237": [0.74, 0.74, 1.42, 3.02, 3.22, 2.97, 4.26]}}}, "hydrogen's_vibrations_in_r²SCAN": {"moving_atoms_with_all_others_held": ["H236", "H237"], "harmonic_modes_per_cm": {"start": [176, 494, 516, 650, 794, 4371], "top": [628, 869, 1214, 1396, 1739, 2749], "end": [878, 929, 1091, 1413, 2093, 2590], "H₂ in the gas": [4437]}, "note": "The top's unstable mode needs atoms that are held here, so it isn't among these, and the top's zero-point term keeps a mode too many.", "zero_point_energy_to_add_eV": {"barrier": {"H": 0.099, "D": 0.07}, "top_over_H₂_in_the_gas": {"H": 0.26, "D": 0.18}, "reverse_barrier": {"H": -0.025, "D": -0.018}, "reaction_energy": {"H": 0.124, "D": 0.087}}}, "rates": {"about": "Estimates as (kT/h) exp(−barrier/kT), with any zero-point term above, and with no entropy or tunnelling. They are for atoms that already lie as at that end, so the supply of a reactant isn't in them. A barrier under 0.15 eV has none, nor has a path with no top between its ends, or an end that is held or that lies over a dip. The isotope ratio is from the harmonic partition functions of the modes above. An error of 0.1 eV is a factor of 18 at 125 °C, and of 6 at 400 °C.", "forward at 125 °C": {"log10_per_second": {"HSE06": -10.6, "HISS": -14.4, "r²SCAN": -13.3, "r²SCAN+rVV10": -13.3, "RPBE": -8.0}, "spread_in_decades": 6.4, "rate_over_that_with_D_for_every_moving_H": 0.7}, "forward at 400 °C": {"log10_per_second": {"HSE06": -0.8, "HISS": -3.0, "r²SCAN": -2.3, "r²SCAN+rVV10": -2.3, "RPBE": 0.8}, "spread_in_decades": 3.8, "rate_over_that_with_D_for_every_moving_H": 1.0}, "reverse at 125 °C": {"log10_per_second": {"HSE06": -0.3, "HISS": -1.8, "r²SCAN": -0.7, "r²SCAN+rVV10": -0.4, "RPBE": 1.1}, "spread_in_decades": 2.9, "rate_over_that_with_D_for_every_moving_H": 1.2}, "reverse at 400 °C": {"log10_per_second": {"HSE06": 5.3, "HISS": 4.4, "r²SCAN": 5.1, "r²SCAN+rVV10": 5.2, "RPBE": 6.1}, "spread_in_decades": 1.7, "rate_over_that_with_D_for_every_moving_H": 1.1}}, "electrons_in_HSE06": {"gap of amorphous Al₂O₃, eV": 5.44, "start": {"iao_charges": {"H236": 0.0, "H237": 0.09, "Al37": 1.34, "O197": -0.9}}, "top": {"iao_charges": {"H236": -0.27, "H237": 0.39, "Al37": 1.31, "O197": -0.78}, "localised orbitals over the valence edge of amorphous Al₂O₃": [{"eV": 0.66, "spin": "both", "filling": 1.0, "largest_shares": {"H236": 0.41, "O221": 0.11, "O97": 0.09, "O84": 0.09}}]}, "end": {"iao_charges": {"H236": -0.27, "H237": 0.39, "Al37": 1.28, "O197": -0.78}}}, "ends_in_HSE06": {"start": [{"atom": "H236", "bonds_angstrom": {"H237": 0.743}}, {"atom": "H237", "bonds_angstrom": {"H236": 0.743}}, {"atom": "Al37", "bonds_angstrom": {"O101": 1.707, "O221": 1.78, "O100": 1.852, "O99": 1.979, "O197": 2.077}}, {"atom": "O197", "bonds_angstrom": {"Si155": 1.669, "Al27": 1.844, "Al37": 2.077}, "bond_angles_degrees": [92.1, 127.0, 138.8]}], "end": [{"atom": "H236", "bonds_angstrom": {"Al17": 1.596, "Al37": 1.737}, "bond_angles_degrees": [130.1]}, {"atom": "H237", "bonds_angstrom": {"O197": 1.014}}, {"atom": "Al37", "bonds_angstrom": {"O101": 1.715, "H236": 1.737, "O99": 1.794, "O221": 1.887, "O190": 2.01}}, {"atom": "O197", "bonds_angstrom": {"H237": 1.014, "Si155": 1.74, "Al27": 1.861}, "bond_angles_degrees": [97.9, 111.7, 150.4]}]}, "near_atoms_in_HSE06_angstrom": {"start": {"H237": [-2.64, -1.52, 0.18], "O197": [-0.43, -0.97, 0.03], "O100": [0.76, 1.39, 0.21], "Al27": [-1.08, -1.12, 1.75], "Si155": [0.05, -1.96, -1.22], "O221": [-1.62, 0.58, 1.52], "Al37": [-1.03, 1.02, -0.1], "O63": [-0.03, -1.14, -2.6], "Si153": [1.6, 1.83, -1.15], "O114": [2.59, -0.8, 1.01], "H236": [-2.63, -2.13, 0.61], "O101": [-1.94, 0.96, -1.55], "O202": [1.56, -2.46, -0.94], "Al5": [0.38, 2.67, 1.45], "O91": [-0.93, -3.24, -1.24], "Al12": [2.54, -2.53, 0.43], "O99": [-1.08, 2.91, 0.46], "O123": [-2.22, -1.8, 2.97], "O67": [-0.83, -3.55, 1.62], "O68": [4.52, -1.12, -0.6], "Si144": [-3.46, 0.56, -1.91], "Al48": [-0.96, -4.39, 0.0], "O190": [-3.58, 3.24, -0.59], "Al17": [-4.64, 0.42, 1.07], "O84": [-4.05, 0.07, -0.48], "O97": [-3.95, 1.18, 2.43], "O181": [4.61, 0.96, 1.1], "Al3": [-2.56, 3.87, 0.59], "O111": [-4.89, -1.32, 1.48], "Al29": [-4.14, -2.18, 2.87], "O204": [-4.53, -3.22, -0.29], "O209": [-4.5, 1.69, -2.42], "O185": [-3.52, -3.74, 2.21], "Si163": [5.41, -2.2, 0.27], "Al1": [-3.95, -4.54, 0.7], "O74": [-5.01, 5.18, 1.05]}, "top, those over 0.1 Å from the start": {"H237": [0.0, 0.0, 0.0], "O197": [-0.4, -0.91, 0.16], "O100": [0.26, 1.6, -0.1], "Al27": [-1.24, -0.58, 1.81], "O221": [-1.37, 1.2, 1.62], "Al37": [-1.86, 1.82, -0.11], "O63": [-0.12, -1.02, -2.49], "Si153": [1.35, 1.99, -1.27], "O114": [2.44, -0.61, 1.03], "H236": [-2.88, 0.07, 0.65], "O101": [-2.38, 0.91, -1.51], "Al5": [0.08, 2.78, 1.43], "O91": [-1.01, -3.14, -1.19], "Al12": [2.67, -2.29, 0.32], "O99": [-1.34, 3.45, 0.55], "O123": [-2.32, -1.64, 2.67], "O68": [4.11, -1.07, -0.65], "Si144": [-3.84, 0.38, -1.97], "O190": [-3.53, 2.87, -0.21], "Al17": [-4.44, 0.46, 1.01], "O84": [-4.58, -0.45, -0.75], "O97": [-3.93, 1.35, 2.44], "O181": [4.66, 1.03, 1.02], "Al3": [-3.01, 4.23, 0.93], "O111": [-4.98, -1.17, 1.46], "Al29": [-4.22, -2.07, 2.77], "O204": [-4.58, -3.08, -0.39], "O209": [-4.85, 1.67, -2.1], "O185": [-3.58, -3.66, 2.24], "Si163": [5.48, -1.86, 0.04], "Al1": [-4.02, -4.32, 0.67], "O74": [-4.76, 5.16, 1.16]}, "end, those over 0.1 Å from the start": {"H237": [0.09, -0.03, 0.07], "O197": [-0.28, -0.97, 0.15], "O100": [0.56, 1.47, 0.17], "Al27": [-1.11, -0.78, 1.81], "O221": [-1.73, 0.84, 1.41], "Al37": [-2.11, 1.84, -0.15], "O63": [-0.05, -1.05, -2.53], "Si153": [1.43, 1.94, -1.14], "O114": [2.5, -0.64, 1.05], "H236": [-3.78, 1.74, 0.34], "O101": [-2.28, 0.77, -1.47], "O202": [1.66, -2.38, -0.99], "Al5": [0.2, 2.76, 1.39], "Al12": [2.76, -2.32, 0.33], "O99": [-1.29, 3.28, 0.55], "O123": [-2.29, -1.69, 2.68], "O68": [4.22, -1.07, -0.61], "Si144": [-3.77, 0.33, -1.92], "O190": [-3.21, 3.37, -0.85], "Al17": [-4.57, 0.56, 1.06], "O84": [-4.43, -0.46, -0.63], "O97": [-4.0, 1.2, 2.57], "Al3": [-2.93, 4.22, 0.72], "O111": [-4.89, -1.14, 1.52], "Al29": [-4.17, -2.08, 2.83], "O204": [-4.48, -3.07, -0.36], "O209": [-4.73, 1.63, -2.1], "Si163": [5.58, -1.86, 0.1], "Al1": [-3.96, -4.33, 0.67], "O74": [-4.71, 5.11, 1.05]}}, "run_times": ["r²SCAN relaxation in our DFT code (235 atoms): 40 s on 16 vCPUs (AMD EPYC).", "r²SCAN single point with a search for lower states in our DFT code (235 atoms): 67 s on 16 vCPUs (AMD EPYC).", "sketches of the reaction's routes from a model of springs: 4 s on 2 vCPUs (AMD EPYC).", "searches for saddles and their ends with a learned potential, and not DFT (237 atoms): 58 s on one shared H100.", "r²SCAN single point in our DFT code, 2 runs (237 atoms): 28 to 40 s each on 16 vCPUs (AMD EPYC, Intel Xeon).", "r²SCAN relaxation of a reaction's end in our DFT code, 2 runs (237 atoms): 108 to 466 s each on 16 vCPUs (Intel Xeon).", "search of the reaction's routes with the learned potential PET-MAD (237 atoms): 1,057 s on 16 vCPUs (AMD EPYC).", "r²SCAN relaxation of a reaction's end in our DFT code, 2 runs (237 atoms): 13 to 15 s each on one H100.", "r²SCAN elastic band in our DFT code (237 atoms): 66 s on one H100.", "r²SCAN single point with a search for lower states in our DFT code, 3 runs (237 atoms): 10 to 11 s each on one H100.", "HSE06 relaxation in our DFT code (235 atoms): 16 s on one H200.", "HSE06 single point with a search for lower states in our DFT code (235 atoms): 25 s on one H200.", "HSE06 relaxation of a reaction's end in our DFT code, 2 runs (237 atoms): 12 s each on one H100.", "HSE06 elastic band in our DFT code (237 atoms): 132 s on one H100.", "HSE06 single point with a search for lower states in our DFT code, 3 runs (237 atoms): 26 to 29 s each on one H100.", "HISS single point with a search for lower states in our DFT code, 3 runs (237 atoms): 39 to 41 s each on one H100.", "HISS single point with a search for lower states in our DFT code (235 atoms): 36 s on one H200.", "RPBE single point with a search for lower states in our DFT code, 3 runs (237 atoms): 9 s each on one H100.", "RPBE single point with a search for lower states in our DFT code (235 atoms): 105 s on 16 vCPUs (Intel Xeon).", "r²SCAN+rVV10 single point with a search for lower states in our DFT code, 3 runs (237 atoms): 10 s each on one H100.", "r²SCAN+rVV10 single point with a search for lower states in our DFT code (235 atoms): 94 s on 16 vCPUs (AMD EPYC).", "r²SCAN displacements of hydrogen in our DFT code, 3 runs (237 atoms): 281 to 327 s each on 16 vCPUs (AMD EPYC 9755, Intel Xeon 6975P-C)."]}